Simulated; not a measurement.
{"formula": "C12H10BiI3N2", "space_group": "P-1", "property": "orbital make-up of the electronic states", "method": {"name": "r²SCAN+rVV10, with Löwdin's projections of the states", "program": "our DFT code", "known_error": "In our tests on 61 crystals, our DFT code and VASP agreed within 0.05 eV on a centre and 1 point on a share nine times in ten, but another choice of orbitals often changes a share by 10 to 60% of itself, and typically moves a centre by 0.1 eV, or by 0.3 for an early metal's d and 0.7 for a metal's p."}, "notes": ["Our DFT code projects the states on free atoms' orbitals, made orthogonal by Löwdin's method, and our own script averages over energy, so counts and shares are approximate.", "A shell's centre is the mean energy of the middle 80% of its filled states, over all its element's atoms, and its marks are the means around their 10% and 90% points. Its count includes its share of the bonds, so a formally empty shell has one too.", "Energies are from the valence-band top, and states are counted down to −12 eV, or −17 for Bi 6s. A shell may have gaps between its marks, so its centre is a mean and needn't be a level. Weight in a distant band can pull a mark far out, and the centre too.", "The shares of the highest filled and the lowest empty state are means over any states that are degenerate with them. Those within 0.3 eV can differ, since a flatter band nearby can outweigh that state.", "The rest of the states lies in shells that aren't named, such as most elements' outer s, or in no orbital, as between the atoms.", "These states are calculated without spin–orbit coupling, which would split Bi 6p and I 5p.", "The remaining notes are on the crystal's structure and ground state.", "Without spin–orbit coupling, the gap in r²SCAN+rVV10 of a compound of Pb, Bi or Po can be far wider than the real one, as it is in PbTe and Bi₂Te₃.", "With spin–orbit coupling a gap in r²SCAN+rVV10 is usually too narrow, so it needn't be nearer the real one than the gap without."], "caution": "Some of these results are doubtful; see the notes after them.", "structure": {"cell": {"a": 8.984, "b": 9.62, "c": 10.696, "alpha": 66.94, "beta": 85.01, "gamma": 78.1}, "sites": [["N", "2i", 0.1226, 0.0969, 0.2276], ["N", "2i", 0.2093, 0.2665, 0.79], ["H", "2i", 0.0597, 0.7667, 0.7188], ["H", "2i", 0.0507, 0.343, 0.9118], ["H", "2i", 0.0909, 0.4197, 0.2854], ["H", "2i", 0.1983, 0.5252, 0.9308], ["H", "2i", 0.3188, 0.972, 0.1791], ["H", "2i", 0.3269, 0.4925, 0.2763], ["H", "2i", 0.3813, 0.2045, 0.6698], ["H", "2i", 0.4111, 0.6521, 0.8653], ["H", "2i", 0.4838, 0.1496, 0.1733], ["H", "2i", 0.4566, 0.624, 0.3198], ["C", "2i", 0.0604, 0.2206, 0.2554], ["C", "2i", 0.1449, 0.3249, 0.2565], ["C", "2i", 0.1604, 0.3546, 0.8616], ["C", "2i", 0.2433, 0.4557, 0.8722], ["C", "2i", 0.2722, 0.0745, 0.1993], ["C", "2i", 0.3005, 0.3044, 0.2256], ["C", "2i", 0.3455, 0.2764, 0.7279], ["C", "2i", 0.3637, 0.175, 0.1956], ["C", "2i", 0.385, 0.4679, 0.8072], ["C", "2i", 0.3871, 0.4134, 0.231], ["C", "2i", 0.4357, 0.3733, 0.7344], ["C", "2i", 0.47, 0.5768, 0.8158], ["Bi", "2i", 0.0363, 0.0948, 0.7638], ["I", "2i", 0.1534, 0.6573, 0.4554], ["I", "2i", 0.2083, 0.8196, 0.0196], ["I", "2i", 0.263, 0.9922, 0.5897]], "relaxed_in": "r²SCAN+rVV10", "starting_structure": "a measured one from the Crystallography Open Database"}, "values": {"filled_shells": {"N 2p": {"electrons_per_atom": 3.5, "centre_eV": -4.8, "lower_mark_eV": -10.3, "upper_mark_eV": -1.5}, "H 1s": {"electrons_per_atom": 0.7, "centre_eV": -6.11, "lower_mark_eV": -10.2, "upper_mark_eV": -3.4}, "C 2p": {"electrons_per_atom": 2.8, "centre_eV": -5.13, "lower_mark_eV": -9.6, "upper_mark_eV": -1.5}, "Bi 6s": {"electrons_per_atom": 2.0, "centre_eV": -9.7, "lower_mark_eV": -12.3, "upper_mark_eV": -2.7}, "Bi 6p": {"electrons_per_atom": 2.1, "centre_eV": -3.22, "lower_mark_eV": -9.3, "upper_mark_eV": -2.0}, "I 5p": {"electrons_per_atom": 5.4, "centre_eV": -0.95, "lower_mark_eV": -2.6, "upper_mark_eV": -0.2}}, "shares_within_0.3_eV_of_the_valence_band_top_percent": {"I 5p": 84, "C 2p": 6, "Bi 6s": 4, "N 2p": 3, "Bi 6p": 1, "the rest": 2}, "shares_within_0.3_eV_of_the_conduction_band_bottom_percent": {"C 2p": 74, "N 2p": 19, "I 5p": 2, "Bi 6p": 2, "the rest": 3}, "shares_of_the_highest_filled_state_percent": {"I 5p": 77, "Bi 6s": 8, "C 2p": 7, "N 2p": 5, "Bi 6p": 1, "the rest": 2}, "shares_of_the_lowest_empty_state_percent": {"C 2p": 73, "N 2p": 18, "Bi 6p": 3, "I 5p": 2, "the rest": 3}}, "ground_state": {"method": "r²SCAN+rVV10", "program": "our DFT code", "energy_above_hull_meV_per_atom": 204, "magnetic_order": "none"}, "notes_on_the_results": {"notes": ["What a shell has below the lowest energy that is counted, as in the 2s bands of N, O and F, is left out, so its count can be short. That limit may run through a band here, so the marks and centres of N 2p and H 1s may depend on it.", "The remaining notes are on the crystal's structure and ground state.", "The ground state's band edges weren't searched for again with spin–orbit coupling, so its gap with that may be too wide."]}, "run_times": {"this_property": ["Our DFT code, r²SCAN+rVV10 single point with density of states (56 atoms, 3×3×3 k-mesh, 294-point k-mesh for the density of states): 4.0 min on 16 vCPUs (AMD EPYC)."]}}